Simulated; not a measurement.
{"formula": "YWB4", "space_group": "Pbam", "property": "point defect", "of": {"defect": "Y vacancy"}, "method": {"name": "r²SCAN supercell at one k-point, searched from several starting structures in PBEsol, corrected for its size, and set against HSE06's band edges", "program": "VASP 6.6.1, with our DFT code for the band edges and the permittivity, and pydefect 0.10.1 for the correction", "known_error": "This sort of defect wasn't checked systematically, but donors' levels deeper than 0.1 eV were 0.4 eV from measured ones on average, and anion vacancies' 0.6 eV; formation energies were 0.5 eV off for Schottky and Frenkel pairs, nearly all in halides, and a like calculation of neutral oxygen vacancies was 0.8 eV off."}, "notes": ["The remaining notes are on the crystal's structure and ground state.", "In an intermetallic compound, boride, carbide or silicide of a transition metal, the gap in r²SCAN can be too wide as well as too narrow."], "caution": "Some of these results are doubtful; see the notes after them.", "structure": {"cell": {"a": 6.03, "b": 11.653, "c": 3.62}, "sites": [["Y", "4g", 0.1272, 0.1494, 0], ["W", "4g", 0.1297, 0.4161, 0], ["B", "4h", 0.024, 0.693, 0.5], ["B", "4h", 0.1136, 0.5472, 0.5], ["B", "4h", 0.1341, 0.9681, 0.5], ["B", "4h", 0.214, 0.8139, 0.5]], "relaxed_in": "r²SCAN", "starting_structure": "a calculated one from the Materials Project"}, "values": {"host_band_gap_eV": 0.42, "stable_charges": [-1, -2], "further_charges_may_be_stable": true, "transition_levels": [{"charges": "-1/-2", "above_valence_band_eV": null, "below_conduction_band_eV": null}], "formation_energy_with_fermi_level_at_valence_band_top_eV": {"-1": null, "-2": 4.52, "-3": 5.01}, "formation_energy_with_fermi_level_in_mid_gap_eV": 4.09, "growth_for_these_energies": {"favours_the_defect": "most", "chemical_potentials_from_elements_at_0_K_eV": {"Y": -2.13}, "in_equilibrium_with": ["solid YB₄ from the Materials Project", "solid WB₂ from our own calculations"]}, "opposite_growth": {"chemical_potentials_from_elements_at_0_K_eV": {"Y": -0.44}, "in_equilibrium_with": ["solid YWB₃ from OQMD", "solid Y₃WB₇ from the Materials Project"], "adds_to_formation_energy_eV": 1.69}, "unpaired_electrons": {"-2": 1}}, "ground_state": {"method": "r²SCAN", "program": "our DFT code", "energy_above_hull_meV_per_atom": 0, "magnetic_order": "none"}, "notes_on_the_results": {"notes": ["Charges from +3 to −3 were calculated, in a supercell of 96 atoms whose images lie 9.4 Å apart. There, at one mean-value k-point, away from Γ, VASP relaxed twelve defect structures with PBEsol, and then, with r²SCAN, the best at each charge that the defect held. A relaxation stops, often at its first step in the second functional, once it is predicted to gain under 4 meV more in the first or 8 meV in the second, and that gain is counted. One that runs out of steps may have up to 50 meV left. The size correction (after Kumagai and Oba) uses a static permittivity of 28 to 33 by axis, from our DFT code's perturbation theory with r²SCAN. That functional gives this crystal a direct gap of only 0.43 eV, so the permittivity is a rough one, from a coarse k-mesh that avoids the points of high symmetry.", "Aligned by the mean electrostatic potential, HSE06's valence-band top lies 0.19 eV below r²SCAN's, and its conduction-band bottom 0.06 eV below r²SCAN's, whose gap is 0.30 eV with the supercell's settings. These values leave out spin–orbit coupling, which hardly changes the ground state's gap. Unless it is said below, a deep level stays put while those edges move, so its depth changes by that edge's shift.", "The level (−1/−2) isn't given: a further hole may well be held like the one before it, but this method can't show how deeply. It isn't known whether the defect can turn positive.", "At a charge of −2, with one unpaired electron and 59% of the atoms' spin on two W, its 14 nearest B (at first 2.67 to 2.82 Å away) move about 0.05 Å inwards, and its 4 nearest W (at first 3.09 to 3.12 Å away) move about 0.05 Å inwards.", "These further numbers aren't settled. By r²SCAN's own states, at −1, −2 and −3, (−1/−2) lies 0.18 eV inside the valence band. A carrier in a wide orbital is counted from its band edge there, and moves with it from r²SCAN to HSE06. The energy of so spread a hole depends on the cell. At its one k-point, the perfect crystal's highest filled level lies 0.32 eV below the valence-band top.", "Whether a charge more positive than −1 is stable isn't known, since that turns on an energy that this method can't give.", "These numbers aren't settled, and are only for information. With the Fermi level at the valence-band top, the formation energy came out at 4.49 eV or less at a charge of 0 and 4.50 eV or less at −1. A bound isn't a run's energy, but that of the next charge with a weakly bound carrier added."]}, "run_times": {"this_property": ["Our DFT code, r²SCAN single point (24 atoms, 32 k-points): 9 s on 4 vCPUs (AMD EPYC).", "Our DFT code, HSE06 single point with band energies, 3 runs (24 atoms, 64 k-points): from 3.4 min (bands at 6 k-points) to 3.6 min (bands at 8 k-points) on 16 vCPUs (AMD EPYC), summing to 10 min.", "Our DFT code, r²SCAN single point with band energies (24 atoms, 72 k-points, bands at 4 k-points): 16 s on 4 vCPUs (AMD EPYC).", "Our DFT code, r²SCAN DFPT permittivity and Born charges with their ground state (24 atoms, 30 k-points): 2.6 min on 16 vCPUs (AMD EPYC).", "Our DFT code, r²SCAN DFPT Γ-point phonons with their ground state (24 atoms, 30 k-points): 17 min on 16 vCPUs (AMD EPYC).", "pydefect, finite-size charge corrections, 13 runs: 2 to 4 s each on 4 vCPUs, summing to 40 s.", "Its runs, timed or not, include those on the perfect crystal, and any on an element, but not those behind its hull of competing phases."]}}